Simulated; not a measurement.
{"formula": "AgTcO4", "space_group": "I4_1/a", "property": "electric field gradients and quadrupole couplings", "method": {"name": "r²SCAN", "program": "dft", "known_error": "In our tests on 74 crystals, 83 quadrupole couplings of various elements lay typically 10% from the measured ones, and within 25% four times in five, though small ones can be far off."}, "notes": ["The gradients are for atoms at rest. Vzz is the tensor's principal value of largest size. A coupling is the size of eQVzz/h, for the isotope's tabulated quadrupole moment Q (Stone, IAEA, INDC(NDS)-0833, 2021).", "The remaining notes are on the crystal's structure and ground state.", "r²SCAN puts Cu's and Ag's filled d levels too high, so such a compound's gap is typically 0.8 to 1.5 eV too narrow, and can close."], "structure": {"origin_choice": 2, "cell": {"a": 5.292, "c": 11.596}, "sites": [["Ag", "4a", 0, 0.25, 0.125], ["Tc", "4b", 0, 0.25, 0.625], ["O", "16f", 0.1358, 0.0168, 0.7085]], "relaxed_in": "r²SCAN", "starting_structure": "a measured one from the Crystallography Open Database"}, "values": {"sites": {"Ag": {"Vzz_1e21_V_per_m2": -2.01, "asymmetry": 0.0}, "Tc": {"Vzz_1e21_V_per_m2": 2.64, "asymmetry": 0.0, "isotope": "99Tc", "quadrupole_coupling_size_MHz": 8.25, "highest_NQR_line_MHz": 1.37}, "O": {"Vzz_1e21_V_per_m2": 4.22, "asymmetry": 0.51, "Vzz_axis": "towards a neighbouring Tc", "isotope": "17O", "quadrupole_coupling_size_MHz": 2.61, "highest_NQR_line_MHz": 0.749}}}, "ground_state": {"method": "r²SCAN", "program": "dft", "energy_above_hull_meV_per_atom": 0, "magnetic_order": "none"}, "notes_on_the_results": {"notes": ["By Löwdin's projections, O's p orbital along the axis of Vzz holds 1.48 electrons, and the two across it 1.64 each on average. These counts move charge from anions to cations, so they compare only between sites with like neighbours, and to about 0.03 electron. In our tests an imbalance of under 0.2 electron followed the gradient poorly."]}, "run_times": {"this_property": ["r²SCAN single point with electric field gradients (12 atoms, 245 k-points): 10 s on 4 vCPUs (AMD EPYC).", "r²SCAN single point (12 atoms, 245 k-points): 14 s on 4 vCPUs (AMD EPYC).", "Together these used 96 vCPU-seconds."]}}